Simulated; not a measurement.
{"formula": "SmNbO4", "space_group": "C2/c", "property": "dielectric response", "method": {"name": "r²SCAN perturbation theory, at 0 K", "program": "our DFT code", "known_error": "In our tests against measurements, in r²SCAN, electronic permittivities under 5, in transition metals' compounds, were typically 10% off (4 crystals), and static ones from 20 to 40 were 16% off (20, mostly measured at room temperature); in oxides with 4f in the core, three electronic ones were within 7% and four static ones under 30 were 1 to 22% off."}, "notes": ["The indices and the reflectance, at normal incidence, hold well below the gap and above the vibrations, and the polarisability is by Clausius and Mossotti's relation. A single permittivity is a mean over directions, and the single index and the reflectance follow from the mean electronic permittivity. The principal indices are listed lowest first, and the birefringence is their spread.", "Tensors have x along a and y in the plane of a and b, and a Born tensor is that of the atom at its site's listed position, with a row for each direction of the field. An element's sites are numbered in the structure's order.", "The listed frequencies are harmonic, at Γ and transverse, with each degenerate set given once. Stability away from Γ wasn't calculated.", "The remaining notes are on the crystal's structure and ground state.", "Sm is calculated as trivalent, with its 4f electrons held in the core, so their moment and levels are left out. Its PAW file is pslibrary's, regenerated with an added f projector that was set by agreement with VASP.", "Sm's empty 4f level may really lie below the conduction band, and narrow the gap.", "The gap in r²SCAN is usually too narrow, unless a real 4f level lies inside it."], "structure": {"cell": {"a": 7.204, "b": 11.203, "c": 5.151, "beta": 131.66}, "sites": [["Sm", "4e", 0, 0.1285, 0.25], ["Nb", "4e", 0, 0.6075, 0.25], ["O", "8f", 0.1553, 0.2916, 0.6604], ["O", "8f", 0.2437, 0.4671, 0.1927]], "relaxed_in": "r²SCAN", "starting_structure": "a calculated one from the Materials Project"}, "values": {"static_permittivity": 20.0, "electronic_permittivity": 4.45, "ionic_permittivity": 15.6, "refractive_index": 2.11, "principal_refractive_indices": [2.064, 2.092, 2.174], "birefringence": 0.109, "reflectance_below_the_gap": 0.127, "electronic_polarisability_Å3_per_formula_unit": 9.92, "static_permittivity_tensor": [[26.9, 0, -8.3], [0, 12.7, 0], [-8.3, 0, 20.5]], "electronic_permittivity_tensor": [[4.57, 0, -0.17], [0, 4.26, 0], [-0.17, 0, 4.53]], "born_charges_e": [{"site": "Sm", "mean": 4.37, "tensor": [[4.6, 0, -0.07], [0, 4.04, 0], [0.41, 0, 4.48]]}, {"site": "Nb", "mean": 5.38, "tensor": [[5.56, 0, -0.49], [0, 5.12, 0], [-1.02, 0, 5.46]]}, {"site": "O1", "mean": -2.42, "tensor": [[-3.32, 1.01, 0.37], [0.95, -2.46, -0.55], [0.42, -0.48, -1.49]]}, {"site": "O2", "mean": -2.45, "tensor": [[-1.76, 0.01, -0.09], [-0.09, -2.12, -0.68], [-0.11, -0.71, -3.48]]}], "infrared_active_frequencies_cm-1": [125, 161, 170, 188, 207, 235, 274, 337, 371, 441, 524, 593, 632, 659, 791], "permittivity_that_each_adds": [7.19, 0.21, 1.57, 0.52, 0.7, 1.6, 0.0, 0.54, 0.5, 0.44, 0.04, 0.99, 0.49, 0.74, 0.03], "other_optical_frequencies_cm-1": [117, 119, 129, 180, 180, 212, 237, 313, 328, 337, 363, 413, 425, 448, 652, 680, 692, 810], "highest_polar_longitudinal_frequency_cm-1": 839}, "measured": ["Measured: highest zone-centre phonon 808.7 cm⁻¹ (polycrystal, Raman).", "Measured: static permittivity 18.8 (ceramic, microwave frequency (GHz)).", "Measured: static permittivity 17.3 (polycrystal, 95.6% dense, Hakki-Coleman microwave resonator)."], "ground_state": {"method": "r²SCAN", "program": "our DFT code", "energy_above_hull_meV_per_atom": 0, "magnetic_order_without_4f_moments": "none"}, "notes_on_the_results": {"notes": ["Of the 15.6 that the ions add to the mean permittivity, 7.19 comes from the vibration at 125 cm⁻¹ (kinetic energy 85% O and 11% Nb), 1.60 from that at 235 cm⁻¹ (90% O) and 1.57 from that at 170 cm⁻¹ (85% O and 15% Sm). The polar vibrations' mean frequency, weighted by what each adds and taken over inverse squares, is 161 cm⁻¹.", "The lowest optical vibration's kinetic energy is 49% Nb, 32% Sm and 19% O, and the highest one's 96% O.", "The structure's symmetry forbids piezoelectricity."]}, "run_times": {"this_property": ["Our DFT code, r²SCAN DFPT Γ-point phonons, permittivity and Born charges with their ground state (12 atoms, 60 k-points, 72-point k-mesh for the field's response in a reduced basis, 192-point k-mesh for the sum of the electric susceptibility): 1.7 min on 16 vCPUs (AMD EPYC)."]}}